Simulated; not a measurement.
{"title": "Diffusion of Cd through θ-TaN, by Ta vacancies", "series": ["Cd in conducting nitrides, on a metal's site", "Guests in θ-TaN, on the Ta site"], "method": "Plane-wave PAW DFT in our DFT code, in a neutral periodic cell of the ideal crystal, of fixed size, at 0 K, with no zero-point energy or spin–orbit coupling. The learned potential PET-OMat-S 1.0 proposed starting structures, and gives none of the values. r²SCAN relaxed them with quicker settings: a 2×2×2 k-mesh, a smearing of 0.2 eV, coarser grids, larger cores for a host's late metals, and plane waves that fade out around 390 eV. r²SCAN's energies are single points at those structures, on a 6×6×6 mesh (interpolated from a coarser one) with that cutoff at 510 eV and a search for lower electronic and magnetic states, and are extrapolated from a smearing of 0.1 eV to none. PBEsol, RPBE and optB86b-vdW gave single points on the coarse mesh, with spin only where r²SCAN has moments and with those structures stretched to each one's own lattice, and take r²SCAN's correction for the mesh. Tantalum has 13 valence electrons.", "search": "The potential found 11 forms and tried 55 paths between them. r²SCAN then made 8 relaxations, screened the saddles that could matter by single points, and made 5 climbing-image elastic bands, from bent starts. No saddle's vibrations were calculated. The search allows one vacancy, within 5.2 Å of the guest, and at most one host atom on a wrong site, so it leaves out clusters of vacancies. This is diffusion through the perfect lattice, while in a real film grain boundaries are often much faster.", "definitions": "The migration barrier is the highest saddle of the lowest path found on which the guest can travel without end, over the defect's lowest form. The pair has to travel as a whole, so the vacancy must also get round the guest, or leave it and come back. A binding energy is positive where the two attract. The activation energies are the highest saddle over the lone guest on its site, with and without the cost of making the vacancy, and hold at low temperature while few guests are paired. But where a vacancy costs less than the binding energy, most guests on these sites are paired in equilibrium, so the one with equilibrium vacancies counts from the pair, and equals the migration barrier. Clusters aren't allowed for. A guest that prefers another sort of site has to pay that difference too. A removed host atom goes to a reservoir at either of two limits. Each is where the host meets that pure element (body-centred cubic Ta; N₂ gas) or, if that comes first, where the other element's vacancies cost nothing. Each method has its own limits, which are named as in r²SCAN. These are outer bounds, which ignore antisites, the host's other compounds and any that the guest would form. A relaxation volume is by how much the defect would swell the crystal at a fixed shape (which the bulk modulus also assumes), and directions are on the conventional cell's three axes.", "known_errors": "Against measurements, the main method's activation energies with equilibrium vacancies, taken at a pure element's chemical potential or midway between the two and not at these records' narrower limits, were 51% off on average (2.25 eV, and at worst 101% too high, for Mo in MoSi₂) for 10 cases in TiC, ZrC, NbC, NiAl, MoSi₂, TiSi₂, CoSi₂ and TiN, and 9 were too high. That misses our mark for the values. The other functionals erred alike. The cell's size and the search's limits explain a part. The rest, which wasn't tested, is probably that real samples are off stoichiometry, and diffuse by clusters of defects or along boundaries. So diffusion in a real film may be many decades faster. The barrier wasn't checked apart from the other terms. In tests, a final mesh 1.6 times as dense moved 9 barriers by 0.01 eV on average (0.4% of their size, and 0.03 eV at most), and 21 vacancies' formation energies by 0.03 eV on average (1.4% of their size, and 0.13 eV at most). Cells of twice the size moved 14 barriers by 0.09 eV on average (3.0% of their size, and 0.39 eV at most), and 12 vacancies' formation energies by 0.07 eV on average (2.3% of their size, and 0.29 eV at most). VASP in our DFT code's place moved 7 barriers by 0.01 eV on average (0.3% of their size, and 0.02 eV at most), and 4 vacancies' formation energies by 0.01 eV on average (0.3% of their size, and 0.02 eV at most). The search can miss a lower path or form. Of 53 routes that a test searched again, twice as hard and with other potentials, 4 ended with a saddle or a resting form over 0.1 eV lower, and 2 with one that much higher, by up to 23% of the barrier. Binding energies are less sure in proportion. The denser mesh moved 7 of them by 0.03 eV on average (9% of their size, and 0.06 eV at most), and the larger cells moved 10 by 0.04 eV (10%, and 0.14 eV at most).", "host": {"name": "θ-TaN", "structure": "WC type", "space_group": "P-6m2 (187)", "r²SCAN lattice constants, Å": [2.936, 2.936, 2.885], "r²SCAN bulk modulus, GPa": 357, "supercell": "128 sites, at least 11.54 Å from their images", "formation energy, eV per atom": {"r²SCAN": -1.33, "PBEsol": -1.33, "RPBE": -0.94, "optB86b-vdW": -1.33}, "r²SCAN mean Bader charges, e": {"Ta": 1.66, "N": -1.66}, "r²SCAN chemical potentials, in eV from the pure elements'": {"Ta-rich": {"Ta": 0.0, "N": -2.65}, "N-rich": {"Ta": -2.65, "N": 0.0}}}, "values": {"migration barrier, eV": {"r²SCAN": 3.84, "PBEsol": 3.59, "RPBE": 3.62, "optB86b-vdW": 3.57}, "vacancy's formation energy, eV": {"against pure Ta": {"r²SCAN": 3.66, "PBEsol": 3.68, "RPBE": 3.01, "optB86b-vdW": 3.66}, "Ta-rich": {"r²SCAN": 3.66, "PBEsol": 3.68, "RPBE": 3.01, "optB86b-vdW": 3.66}, "N-rich": {"r²SCAN": 1.0, "PBEsol": 1.01, "RPBE": 1.12, "optB86b-vdW": 0.99}}, "activation energy with equilibrium vacancies, eV": {"Ta-rich": {"r²SCAN": 6.59, "PBEsol": 6.55, "RPBE": 5.86, "optB86b-vdW": 6.5}, "N-rich": {"r²SCAN": 3.94, "PBEsol": 3.88, "RPBE": 3.97, "optB86b-vdW": 3.83}}, "binding energy of the lowest pair, eV": {"r²SCAN": 0.9, "PBEsol": 0.72, "RPBE": 0.76, "optB86b-vdW": 0.74}, "activation energy at a fixed concentration of vacancies, eV": {"r²SCAN": 2.94, "PBEsol": 2.87, "RPBE": 2.85, "optB86b-vdW": 2.84}, "r²SCAN binding energy of a pair 5.09 Å apart, partly with the quicker settings, eV": 0.04, "the path's highest hop that moves the guest": {"in which": "the guest moves 2.81 Å", "its top over the lowest pair, eV": {"r²SCAN": 1.48, "PBEsol": 1.56, "RPBE": 1.47, "optB86b-vdW": 1.53}}, "directions": "That barrier is for travel within the (0 0 1) plane or any equivalent. A vacancy that goes further than 5.2 Å from the guest wasn't tried, and might open more directions at that barrier.", "migration barrier in all three dimensions (an upper bound), eV": {"r²SCAN": 4.49, "PBEsol": 4.27, "RPBE": 4.08, "optB86b-vdW": 4.22}, "agreement": "r²SCAN, PBEsol, RPBE and optB86b-vdW put the migration barrier from 3.57 to 3.84 eV, a spread of 7% of r²SCAN's value."}, "rates": {"about": "Each is log₁₀ of a rate in s⁻¹, as ν exp(−E/kT) with that functional's energy. ν is 3.4 THz, the frequency in a sine-shaped well of the limiting hop's r²SCAN height, length and mass. That leaves out the entropy and the number of equivalent hops, which can add two or more decades, and an error of 0.1 eV is 0.75 decades at 400 °C.", "one pair's passages over the highest saddle": {"100 °C": {"r²SCAN": -39.3, "PBEsol": -36.0, "RPBE": -36.3, "optB86b-vdW": -35.7}, "400 °C": {"r²SCAN": -16.2, "PBEsol": -14.4, "RPBE": -14.5, "optB86b-vdW": -14.2}, "800 °C": {"r²SCAN": -5.5, "PBEsol": -4.3, "RPBE": -4.4, "optB86b-vdW": -4.2}}}, "the lowest form, in r²SCAN": {"form": "The guest is on a site of Ta, 0.06 Å from its centre. Empty site: Ta (2.9 Å from the guest).", "guest's nearest atoms' distances, Å": {"N": [2.3, 2.3, 2.36, 2.36, 2.4, 2.4], "Ta": [2.81, 2.86, 2.86, 2.95, 2.97, 2.98]}, "guest's Bader charge, e": 0.87, "guest's Bader volume, Å³": 13.0, "guest's moment, μB": 0.05, "relaxation volume, Å³": -0.8, "atoms around the guest (x y z from it, Å)": "N 1.52 -0.76 -1.55; N 1.52 -0.76 1.55; N -1.59 -0.87 -1.50; N -1.59 -0.87 1.50; N -0.04 1.86 -1.52; N -0.04 1.86 1.52; Ta 2.81 -0.01 0.00; Ta -0.03 0.05 -2.86; Ta -0.03 0.05 2.86; Ta -1.52 -2.53 0.00; Ta 1.43 2.60 0.00; Ta -2.98 0.02 0.00; Ta -1.49 2.61 0.00"}, "the highest saddle, in r²SCAN": {"on a hop in which": "an atom of Ta moves 2.96 Å", "that atom's nearest atoms' distances, Å": {"N": [1.97, 1.97, 2.46, 2.46, 2.47, 2.47], "Cd": [2.57]}, "guest's nearest atoms' distances, Å": {"N": [2.18, 2.18, 2.43, 2.43, 2.43, 2.43], "Ta": [2.57, 2.72, 2.72]}, "guest's Bader charge, e": 0.69, "guest's Bader volume, Å³": 12.0, "guest's moment, μB": 0.0, "relaxation volume, Å³": 0.0, "atoms around the guest (x y z from it, Å)": "N 0.00 1.52 -1.55; N 0.00 1.52 1.55; N -1.48 -1.25 -1.47; N 1.48 -1.25 -1.47; N -1.48 -1.25 1.47; N 1.48 -1.25 1.47; Ta 0.00 -2.57 0.00; Ta -1.50 2.28 0.00; Ta 1.50 2.28 0.00; Ta -2.86 -0.39 0.00; Ta 2.86 -0.39 0.00; Ta 0.00 -0.36 -2.86; Ta 0.00 -0.36 2.86"}, "path": {"about": "Energies here are r²SCAN's with the quicker settings, over form A, which is the lowest with the final ones. These hops can be repeated without end, and each round advances the guest by 2.54 Å along [1 -1 0] on average.", "forms": {"A": {"energy, eV": 0.0, "form": "The guest is on a site of Ta, 0.06 Å from its centre. Empty site: Ta (2.9 Å from the guest)."}}, "hops": [{"from": "A", "to": "A", "in which": "an atom of Ta moves 2.96 Å", "top, eV": 3.82}, {"from": "A", "to": "A", "in which": "an atom of Ta moves 2.75 Å", "top, eV": 3.23}, {"from": "A", "to": "A", "in which": "the guest moves 2.81 Å", "top, eV": 1.53}]}, "run_times": ["r²SCAN relaxation of the perfect supercell, in our DFT code (128 atoms): 56 s on 16 vCPUs (AMD EPYC).", "r²SCAN single points at the full cutoff, on the fine mesh with a search for lower electronic states, and on the coarse mesh, in our DFT code, 2 runs (127 to 128 atoms): 532 to 1,585 s each on 16 vCPUs (AMD EPYC).", "single points in PBEsol, RPBE, optB86b-vdW, in our DFT code, 2 runs (127 to 128 atoms): 117 to 940 s each on 8 vCPUs (AMD EPYC).", "relaxations of a reference crystal or molecule in each functional, in our DFT code, 8 runs (1 to 2 atoms): 5 to 23 s each on 8 vCPUs (AMD EPYC).", "a search for forms and paths with the learned potential PET-OMat-S 1.0, which only proposes structures (127 atoms): 852 s on 8 vCPUs (AMD EPYC).", "a stretch of the search for the lowest path, which is many r²SCAN relaxations and elastic bands, in our DFT code (127 atoms): 159 s on one H100.", "r²SCAN single points at the full cutoff, on the fine mesh with a search for lower electronic states, and on the coarse mesh, in our DFT code, 5 runs (127 to 128 atoms): 81 to 132 s each on one H100.", "single points in PBEsol, RPBE, optB86b-vdW, in our DFT code, 2 runs (127 to 128 atoms): 32 to 132 s each on one H100.", "a search for single sites' forms with the learned potential PET-OMat-S 1.0, which only proposes structures, 2 runs (127 to 128 atoms): 62 to 508 s each on 4 vCPUs (AMD EPYC).", "r²SCAN relaxations of one site, in our DFT code, 2 runs (127 to 128 atoms): 99 to 124 s each on 8 vCPUs (AMD EPYC, AMD EPYC 9755)."]}